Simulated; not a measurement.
{"formula": "Mn2TeO6", "space_group": "P4_2/mnm", "property": "effective masses", "method": {"name": "r²SCAN+U without spin–orbit coupling or phonons, as the bare bands' conductivity masses, averaged over each edge's carriers at 300 K", "program": "The DFT code and BoltzTraP2 26.3.1"}, "notes": ["A carrier's mass is the harmonic mean over directions.", "The distance to the next band is the least at one k-point, among the states within 0.1 eV of the edge.", "The moments are held in their order, which a real crystal may have lost at 300 K. Another order, even of nearly the same energy, can halve or double a heavy mass.", "These masses can depend strongly on the U, and with the same U two codes differed by a quarter in one of our tests. Real carriers in such a crystal may hop as small polarons, which are left out.", "Coordinates of k are in the reciprocal axes of the conventional cell.", "The remaining notes are on the crystal's structure and ground state.", "In our tests on oxides, the gap in r²SCAN with a U missed measured ones by 0.5 eV on average, and was about as often too wide as too narrow.", "r²SCAN+U can choose the wrong magnetic order, or give one to a crystal that really has none."], "caution": "Some of these results are doubtful; see the notes after them.", "structure": {"cell": {"a": 4.718, "c": 8.861}, "sites": [["Mn", "4e", 0, 0, 0.3349], ["Te", "2a", 0, 0, 0], ["O", "4f", 0.2996, 0.2996, 0], ["O", "8j", 0.3147, 0.3147, 0.3348]], "relaxed_in": "r²SCAN+U (U = 1.7 eV on Mn)", "starting_structure": "a calculated one from the Materials Project"}, "values": {"electron_mass_mₑ": 8.9, "electron_masses_by_direction_mₑ": {"in the ab plane": 7.2, "along c": 17}, "electron_density_of_states_mass_mₑ": 14, "effective_density_of_conduction_states_at_300_K_per_cm3": 1.3e+21, "conduction_bottom_at": "near k = (0.09, 0.02, 0.5)", "distance_to_the_next_conduction_band_of_its_spin_eV": 0.0, "hole_mass_mₑ": 4.5, "hole_masses_by_direction_mₑ": {"in the ab plane": 3.2, "along c": 22}, "hole_density_of_states_mass_mₑ": 12, "effective_density_of_valence_states_at_300_K_per_cm3": 1.1e+21, "valence_top_at": "near k = (0.27, 0.01, 0.5)", "distance_to_the_next_valence_band_of_its_spin_eV": 0.2}, "ground_state": {"method": "r²SCAN+U", "program": "dft", "energy_above_hull_meV_per_atom": 0, "magnetic_order": "antiferromagnetic"}, "notes_on_the_results": {"notes": ["HSE06 puts the conduction bottom near k = (0.27, 0.01, 0.5), so the electrons' masses may differ from these.", "The gap of these bands, 1.07 eV, is well under HSE06's, 2.51, but HSE06 can overstate the gaps of such compounds, so either may be the nearer."], "on_the_method": {"known_error": "We have no test on magnets or on bands as narrow as its electrons' and holes', whose masses depend strongly on the functional and the U, and whose real carriers often hop as small polarons."}}, "run_times": {"this_property": ["r²SCAN+U single point with band energies, 6 runs (18 atoms, 192 k-points, spin-polarised): from 22 s (bands at 40 k-points) to 96 s (bands at 320 k-points) on 16 vCPUs, summing to 5.7 min.", "r²SCAN+U single point with band energies (18 atoms, 192 k-points, bands at 2 k-points, spin-polarised): 26 s on 4 vCPUs (AMD EPYC).", "BoltzTraP2, band interpolation and Boltzmann transport (18 atoms, 8 bands, 604 irreducible k-points): 19 s on 4 vCPUs (AMD EPYC).", "Together these used 93 vCPU-minutes."]}}